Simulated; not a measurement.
{"formula": "Rb2LiNd(BO3)2", "space_group": "Pbcm", "property": "electric field gradients and quadrupole couplings", "method": {"name": "r²SCAN", "program": "our DFT code", "known_error": "In our tests on 74 crystals, 83 quadrupole couplings of various elements lay typically 10% from the measured ones, and within 25% four times in five, though small ones can be far off."}, "notes": ["The gradients are for atoms at rest. Vzz is the tensor's principal value of largest size. A coupling is the size of eQVzz/h, for the isotope's tabulated quadrupole moment Q (Stone, IAEA, INDC(NDS)-0833, 2021). A site's number counts its element's sites in the structure's order.", "Any hyperfine field from the 4f moments of Nd is left out.", "The remaining notes are on the crystal's structure and ground state.", "Nd is calculated as trivalent, with its 4f electrons held in the core, so their moment and levels are left out. Its PAW file is pslibrary's, regenerated with an added f projector that was set by agreement with VASP.", "The gap in r²SCAN is usually too narrow, but the 4f levels that are left out, above all Pr's and Tb's, can really lie inside a wide gap, and make the real one narrower still."], "caution": "Some of these results are doubtful; see the notes after them.", "values": {"sites": {"Rb": {"Vzz_1e21_V_per_m2": 4.47, "asymmetry": 0.69, "isotope": "87Rb", "quadrupole_coupling_size_MHz": 14.4, "highest_NQR_line_MHz": 7.76}, "Li": {"Vzz_1e21_V_per_m2": 0.099, "asymmetry": 0.06, "isotope": "7Li", "quadrupole_coupling_size_MHz": 0.095, "highest_NQR_line_MHz": 0.048}, "Nd": {"Vzz_1e21_V_per_m2": null}, "B1": {"Vzz_1e21_V_per_m2": 2.57, "asymmetry": 0.09, "Vzz_axis": "at 90° to its shortest bond (to O)", "isotope": "11B", "quadrupole_coupling_size_MHz": 2.53, "highest_NQR_line_MHz": 1.26}, "B2": {"Vzz_1e21_V_per_m2": 2.6, "asymmetry": 0.06, "Vzz_axis": "along c", "isotope": "11B", "quadrupole_coupling_size_MHz": 2.55, "highest_NQR_line_MHz": 1.28}, "O1": {"Vzz_1e21_V_per_m2": -5.61, "asymmetry": 0.36, "isotope": "17O", "quadrupole_coupling_size_MHz": 3.47, "highest_NQR_line_MHz": 1.02}, "O2": {"Vzz_1e21_V_per_m2": -5.04, "asymmetry": 0.45, "isotope": "17O", "quadrupole_coupling_size_MHz": 3.12, "highest_NQR_line_MHz": 0.902}, "O3": {"Vzz_1e21_V_per_m2": -5.03, "asymmetry": 0.73, "isotope": "17O", "quadrupole_coupling_size_MHz": 3.11, "highest_NQR_line_MHz": 0.861}, "O4": {"Vzz_1e21_V_per_m2": 3.43, "asymmetry": 0.85, "isotope": "17O", "quadrupole_coupling_size_MHz": 2.12, "highest_NQR_line_MHz": 0.576}, "O5": {"Vzz_1e21_V_per_m2": -5.03, "asymmetry": 0.79, "isotope": "17O", "quadrupole_coupling_size_MHz": 3.12, "highest_NQR_line_MHz": 0.853}}}, "structure": {"cell": {"a": 7.103, "b": 9.709, "c": 10.134}, "sites": [["Rb", "8e", 0.2205, 0.0841, 0.0563], ["Li", "4d", 0.0485, 0.3489, 0.25], ["Nd", "4d", 0.3623, 0.7368, 0.25], ["B", "4c", 0.8084, 0.25, 0], ["B", "4d", 0.3397, 0.439, 0.25], ["O", "4c", 0.6118, 0.25, 0], ["O", "4d", 0.1852, 0.5243, 0.25], ["O", "4d", 0.3124, 0.2978, 0.25], ["O", "4d", 0.4811, 0.9942, 0.25], ["O", "8e", 0.1006, 0.6952, 0.6069]], "relaxed_in": "r²SCAN", "starting_structure": "a measured one from the Crystallography Open Database"}, "ground_state": {"method": "r²SCAN", "program": "our DFT code", "energy_above_hull_meV_per_atom": 0, "magnetic_order_without_4f_moments": "none"}, "notes_on_the_results": {"notes": ["In 10²¹ V/m², Vzz comes out as −17.3 (asymmetry 0.25) at Nd. That isn't given as a value, since the 4f electrons are frozen as a round shell, which leaves out their own gradient.", "By Löwdin's projections, B1's p orbital along the axis of Vzz holds 0.60 electrons, and the two across it 0.65 each on average; B2's p orbital along the axis of Vzz holds 0.62 electrons, and the two across it 0.66 each on average. These counts move charge from anions to cations, so they compare only between sites with like neighbours, and to about 0.03 electron. In our tests an imbalance of under 0.2 electron followed the gradient poorly.", "Where the asymmetry is near 1, Vzz's sign and axis say little."]}, "run_times": {"this_property": ["Our DFT code, r²SCAN single point with electric field gradients (48 atoms, 54 k-points): 18 s on 16 vCPUs (AMD EPYC).", "Our DFT code, r²SCAN single point (48 atoms, 54 k-points): 28 s on 16 vCPUs (AMD EPYC).", "Together these used 12 vCPU-minutes."]}}